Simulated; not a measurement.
{"formula": "Hf2Mn7", "space_group": "C2/m", "property": "relaxed structure and formation energy", "method": {"name": "r²SCAN", "program": "dft", "known_error": "On magnetic metals in our tests, it missed measured formation enthalpies by 0.08 eV per atom and volumes by 2% on average. Its competing phases and elements may have used any of our builds. Put on one zero, their energies agreed within 0.13 meV per atom in nine of ten, but about one magnetic run in fifty ended in another state."}, "notes": ["A learned potential took the relaxation's first steps, and DFT finished it. No distortion of lower symmetry was looked for, except any that an order of spins or orbitals brings, so the crystal may be unstable against one.", "The values with spin–orbit coupling rest on a further run, with no atom moved and the spins started along c. All the others leave it out.", "The hull is built from a list of measured and predicted phases of these elements, in the same method. Most of those were relaxed by a learned potential and then loosely by DFT, which in a few left the potential's cell as it was.", "In our tests the cohesive energies of 22 transition metals missed by 0.4 eV per atom on average, and a compound carries its elements' errors in proportion.", "The states at the Fermi level are averaged over about 0.1 eV.", "A label such as Mn1 counts that element's sites, in the structure's order.", "The formation energy is relative to hcp Hf and antiferromagnetic δ-Mn (lower in r²SCAN than its usual form).", "r²SCAN can give a metal moments that are too large, or that the real one lacks, and can choose the wrong order.", "r²SCAN's large moments on Mn made several metals' volumes over 5% too large in our tests."], "caution": "Some of these results are doubtful; see the notes after them.", "values": {"formation_energy_eV_per_atom": -0.07, "energy_above_hull_meV_per_atom": 58, "cohesive_energy_eV_per_atom": 3.99, "band_gap_eV": 0.0, "states_at_fermi_level_per_eV_per_atom": 0.82, "unenhanced_sommerfeld_coefficient_mJ_per_K2_per_mol_of_atoms": 1.93, "density_g_per_cm3": 9.06, "volume_Å3_per_atom": 15.11, "magnetic_order": "ferrimagnetic", "kind_of_order_is_decided_in_this_method": false, "net_moment_μB_per_formula_unit": 1.9, "formation_energy_with_spin_orbit_eV_per_atom": -0.072, "band_gap_with_spin_orbit_eV": 0.0, "states_at_fermi_level_with_spin_orbit_per_eV_per_atom": 0.8, "dimensions_of_bonding": 3, "is_polar": false, "nearest_neighbours_Å": {"Mn–Mn": 2.47, "Hf–Mn": 2.91}, "neighbours": {"Hf": "14 Mn at 2.91 to 3.03 Å and 2 Hf at 3.18 and 3.49 Å", "Mn1": "8 Mn (4 at 2.47 and 4 at 2.61 Å) and 4 Hf (2 at 2.99 and 2 at 3.01 Å) [icosahedron]", "Mn2": "8 Mn at 2.47 to 2.67 Å and 4 Hf (2 at 2.93 and 2 at 2.94 Å) [icosahedron]", "Mn3": "8 Mn at 2.51 to 2.94 Å and 4 Hf at 2.91 to 3.03 Å"}, "lowest_mixture_of_other_formulas": [{"formula": "HfMn2", "space_group": "P6_3/mmc", "share_of_atoms": 0.667, "formation_energy_eV_per_atom": -0.192, "structure_is_from": "the Materials Project"}, {"formula": "Mn", "share_of_atoms": 0.333}], "energy_above_that_mixture_meV_per_atom": 58}, "structure": {"cell": {"a": 5.08, "b": 8.474, "c": 6.505, "beta": 103.86}, "sites": [["Hf", "4i", 0.425, 0, 0.7485], ["Mn", "2a", 0, 0, 0], ["Mn", "4e", 0.25, 0.25, 0], ["Mn", "8j", 0.1155, 0.1631, 0.35]], "relaxed_in": "r²SCAN", "before_relaxation": {"source": "a guess, made by putting other elements into another crystal's structure, and relaxing or resizing it with learned potentials", "space_group": "C2/m", "cell": {"a": 4.904, "b": 8.625, "c": 6.585, "beta": 105.8}, "sites": [["Hf", "4i", 0.4051, 0, 0.7331], ["Mn", "2a", 0, 0, 0], ["Mn", "4e", 0.25, 0.25, 0], ["Mn", "8j", 0.1184, 0.1646, 0.3426]]}}, "notes_on_the_results": {"notes": ["Another structure of this formula, one built by analogy with a form of Hf₂Co₇, in space group Fmm2, lies 48 meV per atom below the crystal. That structure has a formation energy of −0.118 eV per atom and 15.3 Å³ per atom, and is listed with 9 atoms in its primitive cell. On its own mesh of k-points, that structure's gap is zero in r²SCAN.", "The magnetic order is undecided, since the lowest states are too close to rank with confidence.", "In its magnetic order, a distortion shifts atoms by up to 0.06 Å, which is averaged out in the structure that is given."]}, "run_times": {"relaxation_and_ground_state": ["The learned potential PET-OMat, first guess at the structure, which DFT may not use (9 atoms): 9 s on 4 vCPUs (AMD EPYC).", "r²SCAN single point (9 atoms, 81 k-points, spin-polarised): 1.7 min on 4 vCPUs (Intel Xeon).", "r²SCAN single point, 2 runs (9 atoms, spin-polarised, light settings): 28 s (360 k-points) and 71 s (384 k-points) on 16 vCPUs (Intel Xeon).", "r²SCAN relaxation, 11 runs (spin-polarised): from 35 s (9 atoms, 320 k-points, 3 steps) to 3.2 min (18 atoms, 147 k-points, 5 steps) on 16 vCPUs, summing to 14 min.", "r²SCAN single point, 51 runs (spin-polarised): from 6 s (9 atoms, 324 k-points, light settings) to 94 s (9 atoms, 640 k-points) on 16 vCPUs, summing to 23 min.", "r²SCAN single point with band energies (9 atoms, 640 k-points, bands at 449 k-points, spin-polarised): 2.6 min on 16 vCPUs (Intel Xeon).", "r²SCAN single point with density of states (9 atoms, 144 k-points, 1,152-point k-mesh for the density of states, spin-polarised): 33 s on 16 vCPUs (Intel Xeon).", "r²SCAN+SOC single point with density of states (9 atoms, 144 k-points, 1,152-point k-mesh for the density of states): 58 s on 16 vCPUs (AMD EPYC).", "Together these used 12 vCPU-hours."]}}